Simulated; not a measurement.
{"material": "amorphous B₅₅C₃₃N₁₂ at 3.109 g/cm³", "nominal_atomic_percent": {"B": 55.0, "C": 33.0, "N": 12.0}, "how_its_cells_were_made": "Learned potentials (NEPs) cooled 6 melts of about 100 atoms (starting temperature 3900 to 4600 K) at 9.7 to 150 K/ps, at the stated density. Of several coolings of each, the amorphous one of lowest energy was annealed by the learned potential PET-MAD. The amorphous ones were 6 from NEP89. VASP, in r²SCAN+rVV10 without spin, then relaxed each glass's atoms at 0 K. Springs hindered gas molecules from forming while it was hot. The density is an input. So fast a quench leaves far more dangling bonds than a real film has, and the composition may really crystallise or unmix.", "cell": "Number 1 of 6. One cell's values scatter about the glass's.", "atoms_in_the_cell": {"B": 54, "C": 32, "N": 12}, "structure": {"method": "A learned potential's quench, last relaxed in r²SCAN+rVV10 by our DFT code.", "cubic_cell_side_angstrom": 8.466, "positions_angstrom": {"B": [[5.49, 7.92, 6.17], [8.2, 7.34, 6.35], [7.55, 1.42, 0.22], [6.52, 4.16, 7.22], [1.12, 1.4, 6.12], [4.01, 4.22, 7.2], [6.39, 3.94, 5.45], [7.92, 6.12, 1.21], [3.26, 6.25, 0.31], [4.93, 2.22, 3.56], [2.55, 6.94, 3.76], [2.5, 4.41, 2.84], [8.39, 7.01, 3.4], [1.03, 8.11, 5.43], [0.42, 5.27, 5.4], [2.98, 1.96, 7.91], [6.51, 5.56, 6.06], [8.08, 0.54, 5.67], [7.47, 2.86, 2.23], [1.65, 3.43, 3.87], [8.26, 2.81, 7.7], [6.88, 8.26, 8.24], [1.74, 5.98, 1.78], [5.1, 2.96, 6.13], [7.46, 1.15, 2.0], [6.91, 1.19, 7.2], [4.79, 6.99, 4.96], [0.65, 4.59, 2.79], [5.56, 5.01, 0.63], [6.66, 8.19, 2.46], [1.73, 3.69, 6.44], [1.56, 1.7, 1.75], [3.25, 2.1, 1.78], [2.01, 0.0, 1.7], [7.87, 2.97, 5.17], [0.84, 1.63, 0.09], [5.29, 2.39, 0.08], [7.37, 3.98, 3.93], [1.16, 5.79, 7.67], [4.27, 4.41, 1.89], [2.79, 6.15, 6.21], [6.1, 8.28, 4.59], [8.35, 1.7, 3.37], [5.97, 4.95, 4.0], [4.11, 0.2, 0.59], [0.18, 0.37, 1.13], [2.51, 1.19, 3.79], [4.9, 6.78, 2.39], [1.94, 7.92, 7.7], [3.09, 0.71, 6.33], [4.98, 6.54, 8.24], [6.47, 4.17, 2.6], [4.87, 3.87, 4.62], [5.81, 1.1, 2.36]], "C": [[6.41, 2.12, 1.27], [5.48, 1.74, 6.98], [2.78, 7.76, 0.57], [0.14, 3.7, 1.6], [5.43, 7.94, 0.25], [2.45, 7.77, 6.06], [3.85, 3.58, 5.55], [2.24, 3.88, 0.44], [1.1, 2.98, 0.81], [5.22, 8.16, 1.8], [3.28, 6.96, 5.04], [0.53, 7.14, 7.7], [8.09, 7.46, 0.4], [2.76, 3.42, 7.62], [2.55, 3.09, 5.21], [5.29, 6.35, 6.62], [5.62, 6.42, 3.72], [3.95, 5.81, 7.15], [6.98, 8.26, 6.59], [4.46, 5.85, 1.27], [6.9, 7.29, 3.66], [6.01, 1.3, 4.09], [1.82, 1.02, 7.53], [1.0, 7.83, 3.96], [5.29, 3.9, 8.1], [5.05, 3.86, 3.09], [4.63, 0.64, 6.67], [1.96, 5.32, 0.41], [7.92, 4.66, 0.71], [7.46, 1.5, 4.56], [0.42, 2.78, 6.33], [0.33, 4.22, 4.28]], "N": [[2.45, 1.6, 5.25], [3.69, 1.72, 3.11], [2.18, 8.26, 3.18], [7.78, 4.17, 7.9], [6.73, 5.09, 1.45], [7.77, 6.07, 5.76], [1.54, 5.25, 6.32], [0.37, 6.08, 2.36], [3.1, 3.65, 1.62], [1.29, 2.03, 3.22], [3.97, 1.68, 0.51], [2.71, 5.84, 2.86]]}}, "density": {"method": "It's an input.", "g_per_cm3": 3.11}, "pressure": {"method": "The static pressure at that density, in r²SCAN+rVV10 by our DFT code.", "known_error": "It was within 1.5 GPa of VASP's in 19 films. It depends on the quench, and isn't a prediction of a deposited film's stress.", "caution": "Some of these results are doubtful; see the notes after them.", "gpa": 34.5, "notes_on_the_results": {"caution": ["At this density the quenched network is strongly compressed, so the values below aren't those of a film that is free of stress."]}}, "thermal_conductivity": {"method": "Calculated by the harmonic theory of Allen and Feldman, in r²SCAN+rVV10 without spin, by our plane-wave PAW DFT code. That relaxed the cell's atoms again at its volume, to 0.003 eV/Å, and found its force constants by perturbation theory, at 500 eV and the k-point (¼, ¼, ¼). They were interpolated to 4×4×4 wavevectors, with the long-ranged forces of the Born charges. A mode's diffusivity sums its couplings to the others by the heat flux, and we gave that sum's delta function a Gaussian's standard deviation of 2.7 meV, which is four spacings of the lower half of the modes. The modes have Bose–Einstein statistics, and the structure is frozen at every temperature. Anharmonicity, the long free paths of sound waves, any electrons' heat and a film's interfaces are left out.", "known_error": "It failed its check, and can read far too low. For 17 films of silicon nitride, silicon and carbon at room temperature, it gave a median 0.7 of the measured value, and 0.4 to 1.0 for eight in ten. It told them apart no better than one constant does. Hydrogenated silicon came out at a third of the measured value, and a bulk diamond-like carbon at under a tenth. Three carbon films read 0.8 to 1.5 at room temperature, and 0.4 to 0.9 at 100 K.", "cautions": ["Some of these results are doubtful; see the notes after them."], "at_300_k_w_per_m_k": 2.08, "along_x_y_and_z_at_300_k_w_per_m_k": [2.15, 2.13, 1.95], "by_temperature_w_per_m_k": {"100 K": 0.468, "150 K": 0.912, "200 K": 1.36, "250 K": 1.75, "300 K": 2.08, "400 K": 2.55, "500 K": 2.86, "600 K": 3.07}, "notes_on_the_results": {"cautions": ["In this cell, halving or doubling the Gaussian changes the value at 300 K by 11%.", "In this cell, halving or doubling the Gaussian changes the value at 100 K by 37%."]}}, "dielectric_response": {"method": "Perturbation theory in r²SCAN+rVV10 by our DFT code, on a shifted 2×2×2 mesh, with the ions' part from the harmonic modes at Γ. One soft mode can dominate that part in a cell.", "known_error": "These weren't checked against measurements, and defect levels in a quenched cell's gap can inflate them. In 16 cells the electronic constant was a median 7% above that of a method in VASP, and the static one 11%.", "electronic_dielectric_constant": 13.0, "static_dielectric_constant": 18.3, "mean_born_charges_e": {"B": 1.24, "C": -1.23, "N": -2.31}}, "run_times": ["r²SCAN+rVV10 relaxation, perturbation theory with a field and Allen–Feldman sums in our DFT code (98 atoms): 289 s on 16 vCPUs (AMD EPYC)."]}